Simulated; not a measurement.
{"material": "amorphous Si₇₄P₁₁B₈Al₇ oxide", "family": "silicate glasses and oxynitrides", "design": {"base": "Si", "second": "B", "second_percent": 8, "third": "Al", "third_percent": 7, "fourth": "P", "fourth_percent": 11, "nitrogen": 0}, "nominal_atomic_percent": {"Al": 2.35, "B": 2.68, "O": 66.44, "P": 3.69, "Si": 24.83}, "method": "One cell of this glass, which learned potentials quenched from the melt and DFT then relaxed. One cell's values scatter about the glass's. Springs kept the hot anions from pairing. So fast a quench leaves more disorder than a real glass has, and the composition may really crystallise or unmix. VASP then calculated the cells in r²SCAN+rVV10 at one k-point, without spin. A cell counts as relaxed if no force is over 0.15 eV/Å. A learned potential proposes how the ions follow a strain or a field, and directions in which it slides are pinned. That can leave one cell's modulus a fifth too high. The moduli are Voigt's averages, an upper bound. Neighbours are counted within 1.32 times the cation's usual distance to its three nearest anions, and their means are over the cations. The mean bond length averages each kind of bond's median. The formation energy is from the elements' crystals and molecules, whose runs had their own cutoff and k-meshes, with no correction. The electrons' responses are plain r²SCAN's. The spectrum is of independent electrons on a finer mesh, with the empty bands raised by HSE06's shift. Tauc's line is fitted where α is 30,000 to 200,000 per cm, and no gap is given where it ends well below the cells' lowest transitions. The index is at 633 nm, from ε∞ in a finite field, with that spectrum's dispersion.", "check_against_measurements": {"summary": "Against measurements on dense films and bulk glasses of oxides and oxynitrides, this method's mean error, and its root-mean-square error in a change, were: density 1% low and 5% (45 cases); Young's modulus 18% low and 21% (29 cases); index 1% high and 3% (34 cases); dielectric constant κ 3% low and 37% (76 cases); Tauc gap 13% low and 23% (31 cases, and 1 with no value). Over amorphous materials of all sorts, they were 1% high and 2% for 50 bond lengths, and 1% high and 13% for 53 coordination numbers. No formation energy or thermal conductivity was compared.", "properties": {"density": {"bar": "met", "least_change_taken_as_resolved": "12%"}, "Young's modulus": {"bar": "missed, with an error in a change of 21% (23% among films), against a bar of 11% and 64% for predicting no change", "least_change_taken_as_resolved": "26%"}, "refractive index": {"bar": "missed, with an error in a change of 4.1% among films, against a bar of 3.5% and 19% for predicting no change", "least_change_taken_as_resolved": "7%"}, "dielectric constant κ": {"bar": "missed, with an error in a change of 37% (45% among films), against a bar of 15% and 90% for predicting no change", "least_change_taken_as_resolved": "57%"}, "Tauc gap": {"bar": "missed, with an error in a change of 23%, against a bar of 9% and 39% for predicting no change", "least_change_taken_as_resolved": "26%"}, "mean bond length": {"bar": "missed, with an error in a change of 2.7% among films, against a bar of 2% and 22% for predicting no change", "least_change_taken_as_resolved": "4%"}, "mean coordination number": {"bar": "missed, with an error in a change of 13% (15% among films), against a bar of 10% and 69% for predicting no change", "least_change_taken_as_resolved": "17%"}}}, "atoms_in_the_cell": {"Al": 3, "B": 3, "O": 69, "P": 4, "Si": 25}, "density_g_per_cm3": 2.285, "youngs_modulus_gpa": 53.768, "mean_coordination": 3.914, "mean_bond_length_angstrom": 1.603, "formation_energy_ev_per_atom": -2.863, "static_dielectric_constant": 4.016, "refractive_index": 1.484, "tauc_gap_ev": 7.663, "bulk_modulus_gpa": 33.655, "shear_modulus_gpa": 21.791, "electronic_dielectric_constant": 2.178, "hse06_gap_between_levels_at_gamma_ev": 6.359, "failures": [], "structure_from_the_learned_potential": {"cubic_cell_side_angstrom": 11.404, "positions_angstrom": {"Al": [[9.683, 9.239, 10.13], [5.711, 10.682, 8.904], [5.285, 9.294, 5.279]], "B": [[0.845, 8.117, 5.744], [2.918, 3.085, 8.199], [7.105, 2.214, 4.235]], "O": [[4.059, 11.166, 8.693], [10.682, 4.162, 1.274], [2.066, 8.447, 6.392], [4.864, 4.912, 10.105], [10.027, 0.87, 2.005], [7.525, 7.284, 7.011], [0.294, 6.895, 5.969], [2.722, 6.08, 5.976], [10.608, 0.86, 7.678], [8.711, 5.509, 2.072], [8.278, 0.94, 9.931], [1.033, 5.354, 7.922], [6.266, 10.862, 10.519], [4.015, 9.503, 4.132], [10.765, 3.475, 8.123], [2.568, 9.116, 9.108], [10.737, 8.049, 10.826], [6.453, 0.803, 7.977], [9.975, 4.598, 4.088], [5.58, 8.498, 2.207], [4.519, 7.921, 6.221], [6.909, 1.834, 5.537], [6.107, 9.142, 8.263], [5.467, 5.742, 3.199], [4.256, 3.929, 4.853], [0.758, 4.364, 5.432], [8.802, 10.157, 11.299], [3.234, 10.1, 1.786], [8.135, 6.31, 4.616], [1.905, 3.196, 9.092], [4.096, 2.67, 11.303], [10.191, 2.583, 5.75], [0.548, 10.66, 1.191], [0.191, 4.668, 10.323], [0.698, 6.292, 0.886], [0.349, 2.777, 3.503], [1.424, 0.041, 8.472], [8.014, 1.485, 3.546], [4.123, 7.488, 10.345], [6.54, 6.861, 9.486], [1.667, 6.954, 9.958], [3.289, 6.984, 8.122], [1.97, 4.029, 0.789], [3.529, 7.387, 2.366], [4.195, 3.7, 2.249], [6.42, 2.783, 9.766], [5.633, 6.37, 0.676], [4.174, 2.874, 8.64], [1.79, 8.616, 0.356], [8.427, 2.481, 7.825], [0.323, 8.979, 4.885], [11.301, 1.301, 10.091], [8.546, 3.07, 1.586], [10.199, 9.891, 3.087], [2.556, 1.903, 4.592], [6.455, 3.273, 3.639], [2.49, 11.022, 10.872], [0.77, 0.274, 3.48], [8.714, 4.729, 11.076], [2.66, 3.26, 6.867], [8.587, 8.507, 9.045], [7.528, 0.72, 1.07], [5.748, 10.781, 5.99], [4.49, 1.623, 6.255], [10.252, 7.233, 3.376], [2.392, 1.809, 1.971], [9.176, 8.626, 5.305], [10.779, 10.317, 9.223], [6.657, 8.447, 4.767]], "P": [[2.9, 7.686, 9.467], [11.321, 0.319, 9.004], [9.128, 4.394, 1.025], [3.198, 7.406, 6.601]], "Si": [[7.22, 7.986, 8.463], [7.431, 1.838, 8.923], [1.543, 1.683, 3.368], [10.283, 8.677, 4.141], [4.9, 3.292, 10.024], [0.57, 4.739, 0.473], [8.547, 1.503, 2.02], [1.156, 5.57, 6.356], [5.417, 6.372, 10.491], [2.007, 10.161, 0.745], [4.032, 8.975, 2.638], [10.984, 3.531, 4.696], [5.114, 4.18, 3.489], [7.706, 11.287, 11.086], [5.108, 6.916, 2.113], [0.726, 7.527, 11.273], [7.836, 7.677, 5.472], [3.172, 3.025, 1.2], [2.662, 10.796, 9.296], [5.902, 0.889, 6.365], [11.047, 11.112, 2.445], [0.589, 4.117, 8.893], [3.514, 2.697, 5.603], [9.275, 5.936, 3.552], [9.973, 2.329, 7.344]]}}, "structure_relaxed_by_dft": {"cubic_cell_side_angstrom": 11.409, "positions_angstrom": {"Al": [[9.679, 9.237, 10.134], [5.703, 10.689, 8.897], [5.272, 9.287, 5.291]], "B": [[0.85, 8.127, 5.749], [2.923, 3.074, 8.211], [7.115, 2.199, 4.23]], "O": [[4.054, 11.18, 8.691], [10.682, 4.182, 1.278], [2.084, 8.449, 6.383], [4.851, 4.899, 10.094], [10.041, 0.886, 1.975], [7.516, 7.293, 7.008], [0.296, 6.91, 5.998], [2.718, 6.079, 5.975], [10.61, 0.858, 7.68], [8.714, 5.519, 2.07], [8.289, 0.918, 9.919], [1.05, 5.346, 7.937], [6.264, 10.874, 10.511], [4.013, 9.486, 4.134], [10.773, 3.47, 8.132], [2.587, 9.118, 9.122], [10.739, 8.054, 10.827], [6.451, 0.802, 7.981], [9.977, 4.614, 4.087], [5.59, 8.486, 2.2], [4.525, 7.897, 6.212], [6.931, 1.775, 5.522], [6.092, 9.137, 8.281], [5.484, 5.736, 3.2], [4.242, 3.947, 4.854], [0.749, 4.373, 5.444], [8.793, 10.146, 11.31], [3.253, 10.092, 1.778], [8.134, 6.332, 4.608], [1.906, 3.184, 9.104], [4.1, 2.662, 11.316], [10.193, 2.592, 5.749], [0.565, 10.665, 1.209], [0.2, 4.674, 10.335], [0.716, 6.302, 0.888], [0.353, 2.799, 3.502], [1.405, 0.018, 8.472], [8.038, 1.503, 3.524], [4.113, 7.465, 10.348], [6.531, 6.854, 9.484], [1.661, 6.966, 9.951], [3.286, 6.998, 8.119], [1.974, 4.031, 0.804], [3.534, 7.374, 2.365], [4.199, 3.702, 2.252], [6.429, 2.771, 9.781], [5.625, 6.345, 0.67], [4.18, 2.848, 8.652], [1.795, 8.626, 0.344], [8.429, 2.476, 7.826], [0.326, 8.985, 4.885], [11.306, 1.297, 10.088], [8.551, 3.089, 1.565], [10.198, 9.913, 3.091], [2.548, 1.91, 4.605], [6.443, 3.257, 3.658], [2.489, 11.031, 10.873], [0.754, 0.29, 3.495], [8.723, 4.757, 11.077], [2.667, 3.267, 6.879], [8.582, 8.508, 9.045], [7.533, 0.737, 1.052], [5.7, 10.771, 6.031], [4.507, 1.646, 6.251], [10.259, 7.25, 3.377], [2.395, 1.804, 1.98], [9.182, 8.638, 5.315], [10.754, 10.328, 9.232], [6.662, 8.478, 4.77]], "P": [[2.9, 7.687, 9.467], [11.313, 0.312, 9.005], [9.134, 4.415, 1.019], [3.202, 7.4, 6.596]], "Si": [[7.212, 7.982, 8.466], [7.437, 1.83, 8.926], [1.541, 1.693, 3.376], [10.286, 8.697, 4.144], [4.904, 3.276, 10.032], [0.576, 4.745, 0.482], [8.561, 1.52, 1.995], [1.15, 5.576, 6.37], [5.41, 6.357, 10.489], [2.018, 10.168, 0.746], [4.042, 8.963, 2.638], [10.985, 3.546, 4.695], [5.115, 4.179, 3.496], [7.709, 11.285, 11.085], [5.116, 6.901, 2.109], [0.726, 7.535, 11.272], [7.836, 7.696, 5.472], [3.175, 3.02, 1.208], [2.657, 10.801, 9.295], [5.899, 0.88, 6.37], [11.049, 11.129, 2.445], [0.593, 4.112, 8.906], [3.513, 2.71, 5.608], [9.278, 5.954, 3.548], [9.977, 2.332, 7.344]]}}, "run_times": ["melt and quench on the learned potential PET-MAD-S 1.6 (with VASP's single points, to correct its pressure), 6 runs (98 to 104 atoms): 6,299 to 17,530 s each on 4 vCPUs (AMD EPYC).", "r²SCAN+rVV10 relaxation in VASP, 6 runs (98 to 104 atoms): 308 to 650 s each on 16 vCPUs (AMD EPYC).", "r²SCAN response to a field in VASP, 4 runs (98 to 104 atoms): 1,362 to 2,126 s each on 16 vCPUs (AMD EPYC).", "r²SCAN+rVV10 force constants in VASP, 4 runs (98 to 104 atoms): 585 to 857 s each on 16 vCPUs (AMD EPYC, Intel Xeon).", "r²SCAN+rVV10 elastic constants in VASP, 6 runs (98 to 104 atoms): 996 to 1,556 s each on 16 vCPUs (AMD EPYC).", "HSE06 levels in VASP, 4 runs (98 to 104 atoms): 162 to 208 s each on 16 vCPUs (AMD EPYC, Intel Xeon).", "r²SCAN optical spectrum in VASP, 4 runs (98 to 104 atoms): 327 to 828 s each on 16 vCPUs (AMD EPYC, Intel Xeon).", "r²SCAN response to a field in VASP (again, by damped steps, as the Born charges had missed their sum rule), 3 runs (98 to 104 atoms): 1,257 to 3,255 s each on 16 vCPUs (AMD EPYC, Intel Xeon)."]}